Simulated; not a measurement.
{"material": "amorphous SiO₂/largely crystalline HfO₂ with an oxide layer of 75% Nb and 25% Ge", "family": "dipole layers between amorphous silica and largely crystalline hafnia", "design": {"dopant": "Ge", "codopant": "Nb", "share": 75}, "added_cations_1e14_per_cm2": {"Ge": 1.81, "Nb": 5.44}, "method": "Learned potentials made this structure. NEP89 quenched the two films, and PET-MAD relaxed them, and then, with every mass set to 25 u, melted the middle of the stack at 5000 K, held it at 3200 K for 4.5 ps, cooled it to 1400 K in 9 ps and then to 100 K, and relaxed it. r²SCAN at 500 eV (PAW, Γ point, dipole correction) then relaxed it for up to 12 steps, towards 0.12 eV/Å. Atoms tagged 0 stayed where the potentials put them, and those tagged 2 moved as one body. The undoped stacks' and crystalline oxides' values were calculated beforehand in the DFT code, with the same PAW files. A threshold shift is the vacuum step of a blank, which is the same stack with a layer of HfO₂, less this stack's.", "check_against_measurements": "This method missed its check: for six elements, differences between mean shifts were 0.32 V off, where 0.25 was allowed and predicting no change gives 0.44. That supports a large change's direction, and not its size. The other quantities are unchecked. No measured shift was compared for Ge. No measured shift was compared for Nb.", "limits": "There is no silicon channel, gate metal or fixed charge, and the layer was put at the interface by hand. The potentials have no explicit long-range electrostatics. PET-MAD's energies favour large dipoles more than r²SCAN's do, so it probably exaggerates differences between layers. The slab's free faces can set its gap. The melt's height is fixed by an assumed volume for each oxide, which the added thickness mostly repeats.", "note": "This is one small glass. Its step scatters from glass to glass by 0.6 to 1.2 V, depending on the layer, so only the mean of many is a prediction. A state's shares are as the DFT code divides it among the atoms, and another division would give other shares.", "zero_of_the_shifts": "The blank only adds HfO₂ to HfO₂, which should shift nothing, yet its vacuum step lies 0.26 ± 0.05 V from that of the stack with no layer, for an unknown cause. So the zero of these shifts is unsure by about that much, and those from the blank were mostly more negative than the measured ones. This layer's mean shift is negative from the blank and positive from the stack with no layer, so the calculation doesn't show which way it moves a threshold.", "threshold_shift_of_all_cells_V": {"mean": -0.16, "standard_error": 0.061, "cells": 126, "mean_from_the_stack_with_no_layer": 0.1}, "r2SCAN": {"vacuum_step_hafnia_less_silica_eV": -1.053, "slab_gap_eV": 3.405, "highest_filled_state_shares": {"Si": 0.0, "O": 0.96, "Hf": 0.04, "Nb": 0.0, "Ge": 0.0}, "lowest_empty_state_shares": {"Si": 0.0, "O": 0.32, "Hf": 0.03, "Nb": 0.64, "Ge": 0.0}, "threshold_shift_V": -0.969, "largest_force_left_eV_per_angstrom": 0.076, "dopants": {"Ge": {"effective_coordination_number": 3.92, "oxygen_bond_angstrom": 1.756, "share_of_its_oxygens_on_Si": 0.25, "share_of_its_oxygens_on_Hf": 0.5}, "Nb": {"effective_coordination_number": 4.95, "oxygen_bond_angstrom": 1.927, "share_of_its_oxygens_on_Si": 0.12, "share_of_its_oxygens_on_Hf": 0.69}}, "Si_O_Si_bridges": 45, "oxygens_on_one_Si": 6, "O_O_bonds": 0}, "structure_from_the_learned_potentials": {"cell_angstrom": [10.5, 10.5, 30.0], "elements": "Si O O Si O O Si O O O O O O O O O O O Si Si O Si O O O O Si Si O O Si O O Si Si O Si O Si Si O O O O Si Si O O O O O O O Si Si O O O Si Si Si O O Si O O O Si O O O Si O Hf Hf O Hf O O O Hf O O Hf O O O O O O Hf Hf Hf O O O O Hf O Hf Hf O O Hf Hf O O Hf O Hf Hf O Hf O Hf O Hf O O O O O Hf O O Hf O O O Hf O O O O O O O O O O O Hf O Hf O O O O Nb Nb O O Ge O O O O Nb O Nb O O O O O Ge O O O Nb Nb", "tags": "110110010111001001101111011001000100010100000111100100100011011010001010111222122112212221121211222211121221122221121111221122121121211221221112111111111111111111111111111", "positions_angstrom": [[3.914, 9.744, 11.654], [3.343, 6.761, 9.928], [6.627, 9.704, 5.588], [9.206, 1.55, 11.835], [9.438, 5.959, 11.777], [6.718, 4.893, 7.782], [4.509, 2.993, 8.495], [5.881, 2.934, 9.347], [7.6, 8.615, 7.88], [4.102, 2.27, 14.888], [6.872, 6.323, 12.314], [9.156, 9.216, 10.018], [5.556, 5.339, 5.445], [1.045, 4.351, 6.106], [3.96, 9.793, 10.046], [8.348, 3.036, 8.445], [1.243, 9.675, 5.719], [7.569, 4.552, 10.431], [3.225, 6.751, 11.543], [0.204, 8.68, 6.495], [2.885, 5.659, 18.997], [6.795, 9.969, 11.917], [7.847, 0.69, 11.749], [0.36, 7.178, 9.995], [4.457, 6.346, 7.564], [6.684, 9.214, 10.475], [6.749, 9.125, 14.782], [7.862, 9.688, 6.665], [9.864, 2.401, 6.408], [0.73, 4.502, 10.576], [4.021, 10.445, 8.605], [7.293, 3.114, 5.997], [2.915, 6.08, 5.472], [0.608, 2.984, 10.03], [3.371, 5.82, 8.627], [4.822, 3.277, 6.916], [7.117, 3.914, 9.026], [10.492, 0.658, 12.312], [1.555, 5.878, 6.361], [7.936, 5.959, 11.142], [3.652, 4.265, 9.044], [3.831, 10.454, 5.484], [1.917, 5.953, 7.942], [3.85, 1.557, 8.694], [6.113, 4.17, 6.443], [1.358, 0.503, 11.443], [7.168, 9.022, 13.191], [1.695, 6.441, 12.031], [5.265, 10.462, 12.162], [1.891, 1.73, 6.337], [5.171, 9.845, 7.623], [1.662, 1.923, 10.694], [8.015, 0.734, 7.153], [0.844, 2.901, 6.842], [0.426, 6.001, 11.107], [9.223, 9.119, 5.987], [2.683, 10.059, 7.769], [0.941, 3.118, 8.455], [0.162, 8.743, 9.668], [7.779, 8.529, 9.499], [2.395, 0.167, 6.282], [4.174, 5.537, 12.02], [3.753, 8.187, 12.096], [8.362, 2.306, 6.974], [1.156, 9.74, 10.441], [4.749, 7.971, 5.565], [0.517, 7.113, 6.104], [4.431, 6.442, 5.95], [7.823, 6.971, 9.889], [0.293, 8.938, 8.102], [9.679, 2.317, 10.483], [5.069, 9.499, 6.024], [7.81, 2.282, 19.174], [6.249, 2.463, 20.422], [9.092, 7.286, 19.384], [3.716, 9.183, 22.736], [4.833, 7.435, 23.025], [6.198, 0.432, 24.497], [3.535, 7.273, 16.928], [3.714, 5.688, 22.736], [4.831, 0.434, 23.022], [9.848, 0.789, 17.304], [9.095, 5.023, 14.922], [7.497, 9.177, 24.125], [3.716, 2.186, 22.734], [5.492, 6.488, 18.425], [8.966, 5.681, 22.736], [6.242, 2.178, 22.538], [8.641, 0.428, 24.547], [8.917, 7.253, 17.223], [9.168, 9.482, 17.228], [2.248, 9.182, 24.129], [1.351, 5.624, 20.421], [3.392, 3.936, 24.548], [10.251, 3.819, 20.944], [7.609, 4.082, 20.814], [8.641, 3.926, 24.546], [4.831, 3.936, 23.022], [8.646, 7.43, 24.553], [7.493, 2.177, 24.123], [3.233, 3.739, 18.425], [7.987, 9.591, 15.653], [9.224, 3.842, 17.289], [2.245, 2.184, 24.124], [3.909, 0.481, 19.137], [0.949, 3.934, 24.498], [8.968, 9.177, 22.736], [1.052, 9.236, 20.408], [5.094, 4.121, 20.85], [10.085, 7.429, 23.028], [10.081, 3.929, 23.023], [0.996, 9.172, 22.545], [7.496, 5.678, 24.125], [6.802, 5.206, 16.278], [6.401, 9.009, 20.347], [3.397, 7.436, 24.555], [1.184, 2.013, 20.456], [10.359, 5.616, 19.113], [0.322, 8.85, 16.215], [5.482, 0.475, 20.733], [6.244, 9.176, 22.541], [6.204, 7.43, 24.499], [3.691, 7.544, 19.009], [4.76, 2.365, 19.037], [6.199, 3.932, 24.497], [2.245, 5.684, 24.128], [10.404, 0.409, 20.92], [0.992, 2.178, 22.54], [10.471, 2.439, 15.289], [5.525, 3.575, 15.318], [6.243, 5.679, 22.54], [2.27, 3.754, 20.366], [0.994, 5.678, 22.543], [4.49, 4.453, 16.914], [2.298, 1.775, 18.598], [3.392, 0.435, 24.547], [8.965, 2.177, 22.733], [3.051, 9.313, 15.322], [0.954, 7.429, 24.504], [0.95, 0.434, 24.498], [1.742, 3.717, 17.082], [6.345, 5.704, 20.35], [5.032, 7.376, 20.815], [10.082, 0.428, 23.023], [2.686, 0.113, 12.291], [5.628, 10.306, 14.771], [8.928, 2.705, 12.939], [2.453, 9.329, 18.317], [5.084, 6.448, 16.484], [4.037, 0.47, 15.453], [7.575, 7.296, 20.732], [2.285, 7.569, 20.461], [1.845, 9.464, 16.606], [7.301, 2.569, 15.518], [10.499, 2.544, 18.92], [6.187, 3.835, 13.422], [4.836, 5.576, 14.653], [0.74, 2.109, 17.088], [6.061, 7.816, 15.51], [8.541, 5.499, 16.732], [2.498, 0.286, 20.608], [1.916, 0.779, 16.277], [4.524, 0.574, 17.156], [7.885, 5.442, 18.805], [10.341, 7.447, 20.977], [5.57, 5.394, 13.021], [4.93, 9.194, 19.01], [10.36, 8.818, 18.872], [7.818, 9.103, 18.93], [8.886, 3.151, 14.744], [8.986, 3.763, 19.398]]}, "structure_after_r2SCAN": {"cell_angstrom": [10.5, 10.5, 30.0], "elements": "Si O O Si O O Si O O O O O O O O O O O Si Si O Si O O O O Si Si O O Si O O Si Si O Si O Si Si O O O O Si Si O O O O O O O Si Si O O O Si Si Si O O Si O O O Si O O O Si O Hf Hf O Hf O O O Hf O O Hf O O O O O O Hf Hf Hf O O O O Hf O Hf Hf O O Hf Hf O O Hf O Hf Hf O Hf O Hf O Hf O O O O O Hf O O Hf O O O Hf O O O O O O O O O O O Hf O Hf O O O O Nb Nb O O Ge O O O O Nb O Nb O O O O O Ge O O O Nb Nb", "tags": "110110010111001001101111011001000100010100000111100100100011011010001010111222122112212221121211222211121221122221121111221122121121211221221112111111111111111111111111111", "positions_angstrom": [[4.005, 9.749, 11.673], [3.393, 6.706, 9.97], [6.627, 9.704, 5.588], [9.308, 1.638, 11.9], [9.492, 5.941, 11.738], [6.718, 4.893, 7.782], [4.509, 2.993, 8.495], [5.882, 2.935, 9.348], [7.6, 8.615, 7.88], [4.636, 2.573, 15.058], [6.934, 6.495, 12.207], [9.221, 9.264, 10.018], [5.556, 5.339, 5.445], [1.045, 4.351, 6.106], [4.067, 9.818, 10.059], [8.348, 3.036, 8.445], [1.243, 9.675, 5.719], [7.564, 4.597, 10.412], [3.285, 6.744, 11.59], [0.204, 8.68, 6.495], [3.462, 6.002, 19.068], [6.933, 10.05, 11.956], [7.896, 0.857, 11.792], [0.436, 7.216, 10.021], [4.457, 6.346, 7.564], [6.797, 9.286, 10.515], [7.295, 9.387, 14.816], [7.862, 9.688, 6.665], [9.864, 2.401, 6.408], [0.848, 4.545, 10.558], [4.021, 10.445, 8.605], [7.293, 3.114, 5.997], [2.915, 6.08, 5.472], [0.67, 3.022, 10.042], [3.371, 5.82, 8.627], [4.822, 3.277, 6.916], [7.117, 3.914, 9.026], [10.561, 0.659, 12.286], [1.555, 5.878, 6.361], [7.999, 6.003, 11.087], [3.652, 4.265, 9.044], [3.831, 10.454, 5.484], [1.917, 5.953, 7.942], [3.85, 1.557, 8.694], [6.113, 4.17, 6.443], [1.433, 0.522, 11.426], [7.495, 9.15, 13.198], [1.749, 6.448, 12.066], [5.365, 10.395, 12.268], [1.891, 1.73, 6.337], [5.171, 9.845, 7.623], [1.719, 1.948, 10.685], [8.015, 0.734, 7.153], [0.844, 2.901, 6.842], [0.496, 6.023, 11.115], [9.223, 9.119, 5.987], [2.683, 10.059, 7.769], [0.941, 3.118, 8.455], [0.219, 8.771, 9.674], [7.842, 8.576, 9.501], [2.395, 0.167, 6.282], [4.24, 5.579, 12.177], [3.805, 8.196, 12.092], [8.362, 2.306, 6.974], [1.239, 9.769, 10.408], [4.749, 7.971, 5.565], [0.517, 7.113, 6.104], [4.431, 6.442, 5.95], [7.931, 7.009, 9.833], [0.293, 8.938, 8.102], [9.732, 2.416, 10.536], [5.069, 9.499, 6.024], [8.409, 2.638, 19.226], [6.861, 2.82, 20.474], [9.701, 7.629, 19.419], [4.346, 9.549, 22.794], [5.463, 7.801, 23.083], [6.828, 0.798, 24.556], [4.085, 7.611, 17.021], [4.344, 6.054, 22.795], [5.461, 0.8, 23.081], [10.41, 1.12, 17.298], [9.62, 5.257, 14.93], [8.127, 9.543, 24.184], [4.346, 2.552, 22.793], [6.072, 6.81, 18.488], [9.596, 6.047, 22.795], [6.872, 2.544, 22.597], [9.271, 0.794, 24.606], [9.53, 7.558, 17.242], [9.756, 9.796, 17.227], [2.878, 9.548, 24.188], [1.944, 5.981, 20.484], [4.022, 4.302, 24.607], [10.856, 4.185, 20.994], [8.236, 4.446, 20.87], [9.271, 4.292, 24.605], [5.461, 4.302, 23.081], [9.276, 7.796, 24.612], [8.123, 2.543, 24.182], [3.796, 4.077, 18.494], [8.624, 9.784, 15.589], [9.803, 4.185, 17.335], [2.876, 2.55, 24.183], [4.523, 0.826, 19.216], [1.58, 4.3, 24.557], [9.598, 9.543, 22.794], [1.648, 9.581, 20.453], [5.713, 4.485, 20.901], [10.715, 7.795, 23.086], [10.711, 4.295, 23.082], [1.627, 9.538, 22.604], [8.126, 6.044, 24.184], [7.352, 5.552, 16.304], [7.024, 9.361, 20.396], [4.027, 7.802, 24.614], [1.786, 2.348, 20.516], [10.961, 5.955, 19.167], [0.941, 9.162, 16.279], [6.117, 0.833, 20.787], [6.874, 9.542, 22.6], [6.834, 7.796, 24.557], [4.291, 7.88, 19.098], [5.347, 2.713, 19.107], [6.83, 4.298, 24.555], [2.875, 6.05, 24.187], [11.003, 0.758, 20.971], [1.622, 2.544, 22.599], [11.08, 2.757, 15.329], [6.074, 3.883, 15.409], [6.874, 6.045, 22.599], [2.855, 4.097, 20.417], [1.624, 6.044, 22.601], [5.06, 4.775, 17.006], [2.887, 2.104, 18.664], [4.022, 0.801, 24.606], [9.595, 2.543, 22.791], [3.668, 9.622, 15.388], [1.584, 7.795, 24.562], [1.58, 0.8, 24.557], [2.296, 4.05, 17.154], [6.957, 6.059, 20.402], [5.657, 7.725, 20.876], [10.712, 0.794, 23.082], [2.772, 0.14, 12.254], [6.286, 10.671, 14.836], [9.221, 2.77, 13.066], [3.049, 9.66, 18.405], [5.613, 6.76, 16.557], [4.667, 0.763, 15.541], [8.194, 7.65, 20.767], [2.894, 7.923, 20.544], [2.468, 9.763, 16.683], [7.853, 2.912, 15.645], [11.08, 2.86, 18.979], [6.472, 4.052, 13.458], [5.271, 5.879, 14.743], [1.342, 2.412, 17.152], [6.583, 8.136, 15.606], [9.106, 5.818, 16.748], [3.099, 0.635, 20.676], [2.524, 1.071, 16.371], [5.153, 0.85, 17.247], [8.479, 5.787, 18.835], [10.946, 7.804, 21.017], [5.733, 5.56, 13.052], [5.526, 9.532, 19.107], [10.94, 9.178, 18.91], [8.403, 9.425, 18.932], [9.448, 3.387, 14.821], [9.593, 4.118, 19.451]]}, "run_times": ["melt and quench of 2 cells with the learned potential PET-MAD, 64 runs (171 atoms): 3,231 to 6,951 s each on 4 vCPUs (AMD EPYC).", "r²SCAN relaxation, 127 runs (171 atoms): 97 to 907 s each on 16 vCPUs (AMD EPYC, Intel Xeon).", "HSE06 single point, 4 runs (171 atoms): 388 to 1,281 s each on 16 vCPUs (AMD EPYC, Intel Xeon)."]}